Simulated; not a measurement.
{"formula": "AuF4", "space_group": "Fdd2", "property": "lattice thermal conductivity", "of": {"temperature_K": 300}, "method": {"name": "the phonons' Boltzmann equation with three-phonon, four-phonon and isotope scattering but none by spins, and wave-like tunnelling between branches, on forces from r²SCAN", "program": "The DFT code, phono3py 4.13 and FourPhonon 1.3, with our own scripts for the force constants", "known_error": "In our test of r²SCAN near 300 K on 7 crystals with such strongly damped phonons, it was typically a factor of 1.4 from the measured value, and mostly too low. None of those was a metal or a magnet, or held hydrogen."}, "notes": ["The conductivity is a mean over directions, for the perfect lattice as it is at 0 K, whether or not that survives to this temperature.", "The force constants were fitted to the forces in 70 randomly displaced supercells, with Born charges found by perturbation theory with PBEsol+U, on the crystal as relaxed in that, with a U of 2.5 eV on Au.", "The strongest bonds set the cubic forces' share, which says little of a loosely held atom.", "The carriers' medians are weighted by the heat that each mode carries, and that of the free path needn't be the product of the other two. These medians follow whichever modes still carry the heat, so more scattering can raise them.", "Branches are counted from the lowest at each wavevector.", "The phonons' mesh has 900 wavevectors, and a listed mode's share of the heat is that of all its equivalent wavevectors together. The modes nearest Γ also stand for the longer waves that the mesh misses, so their shares, and those of the lowest frequencies, depend on the mesh. The four-phonon rates are sampled at random, so the lifetime and share of a mode that is scattered mostly that way can be far off.", "Tunnelling between branches is in the conductivity, and is left out of the shares of the heat and of the medians.", "An element's sites are numbered in the order in which the structure lists them.", "The heat capacity and the diffusivity too are the vibrations' alone.", "Wavevectors q are in the reciprocal axes of the conventional cell.", "The values leave out spin–orbit coupling.", "The remaining notes are on the crystal's structure and ground state.", "r²SCAN can choose the wrong magnetic order, or give one to a crystal that really has none."], "caution": "Some of these results are doubtful; see the notes after them.", "structure": {"cell": {"a": 9.63, "b": 10.308, "c": 5.6}, "sites": [["Au", "8a", 0, 0, 0], ["F", "16b", 0.115, 0.0765, 0.2564], ["F", "16b", 0.116, 0.0756, 0.7658]], "relaxed_in": "r²SCAN", "starting_structure": "a calculated one from the Alexandria database"}, "values": {"conductivity_W_per_m_K": 1.3, "conductivity_by_axis_W_per_m_K": {"a": 1.3, "b": 1.6, "c": 0.92}, "isotopically_pure_conductivity_W_per_m_K": 1.3, "conductivity_in_100_nm_grains_W_per_m_K": 1.1, "conductivity_by_axis_within_one_100_nm_grain_W_per_m_K": {"a": 1.1, "b": 1.3, "c": 0.77}, "frequency_below_which_heat_is_carried_in_100_nm_grains_cm-1": {"50%": 33, "90%": 121}, "percent_of_heat_by_the_lowest_three_branches_in_100_nm_grains": 81, "lattice_thermal_diffusivity_mm2_per_s": 0.51, "isochoric_heat_capacity_MJ_per_m3_K": 2.51, "heat_carriers": {"median_free_path_nm": 10, "median_speed_km_per_s": 1.4, "median_lifetime_ps": 6.6, "percent_of_heat_capacity_that_carries_half_the_heat": 1.3}, "frequency_below_which_heat_is_carried_cm-1": {"50%": 31, "90%": 95}, "percent_of_heat_by_frequency_cm-1": {"0 to 20": 28, "20 to 40": 41, "40 to 60": 14, "60 to 80": 6, "80 to 100": 2, "100 to 120": 1, "120 to 140": 1, "140 to 160": 1, "160 to 180": 1, "over 180": 5}, "percent_of_heat_by_branch": {"1": 29, "2": 34, "3": 22, "4": 4, "5": 1, "6": 1, "7 to 30": 10}, "modes_that_carry_the_most_heat": [{"branch": 2, "at": "q = (0, 1/5, 1/9)", "equivalent_wavevectors": 4, "frequency_cm-1": 14, "speed_km_per_s": 1.9, "lifetime_ps": 35, "percent_of_heat": 2.4}, {"branch": 2, "at": "q = (0, 1/5, 0)", "equivalent_wavevectors": 2, "frequency_cm-1": 13, "speed_km_per_s": 2.0, "lifetime_ps": 47, "percent_of_heat": 2.1}, {"branch": 2, "at": "q = (1/5, 0, 1/9)", "equivalent_wavevectors": 4, "frequency_cm-1": 16, "speed_km_per_s": 1.8, "lifetime_ps": 31, "percent_of_heat": 2.1}, {"branch": 2, "at": "q = (1/5, 0, 0)", "equivalent_wavevectors": 2, "frequency_cm-1": 14, "speed_km_per_s": 1.9, "lifetime_ps": 45, "percent_of_heat": 2.0}, {"branch": 3, "at": "q = (0, 1/5, 0)", "equivalent_wavevectors": 2, "frequency_cm-1": 20, "speed_km_per_s": 3.0, "lifetime_ps": 19, "percent_of_heat": 1.9}, {"branch": 3, "at": "q = (1/5, 1/5, 1/9)", "equivalent_wavevectors": 8, "frequency_cm-1": 32, "speed_km_per_s": 2.9, "lifetime_ps": 6.6, "percent_of_heat": 1.9}, {"branch": 2, "at": "q = (0, 0, 1/9)", "equivalent_wavevectors": 2, "frequency_cm-1": 8, "speed_km_per_s": 1.2, "lifetime_ps": 120, "percent_of_heat": 1.9}, {"branch": 3, "at": "q = (0, 0, 1/9)", "equivalent_wavevectors": 2, "frequency_cm-1": 15, "speed_km_per_s": 2.3, "lifetime_ps": 31, "percent_of_heat": 1.9}], "heat_capacity_weighted_anharmonic_linewidth_percent_of_frequency": 5.3, "that_linewidth_without_four_phonon_scattering_percent": 3.4, "cubic_forces_at_classical_thermal_displacements_percent_of_harmonic": 19, "four_phonon_percent_of_heat_carrying_phonons_scattering": 23, "tunnelling_percent_of_conductivity": 17}, "ground_state": {"method": "r²SCAN", "program": "dft", "energy_above_hull_meV_per_atom": 39, "magnetic_order": "antiferromagnetic"}, "notes_on_the_results": {"notes": ["Those differ slightly, which adds to the error of any difference between the runs, and can by itself fail a check.", "The forces are those of the antiferromagnetic state that was calculated, at 0 K. Its spins then have less symmetry than the crystal, so the fit averages the force constants over their domains, and misses the harmonic forces by 3.1%. Heat that the spins carry is left out, and so is their scattering of phonons. That scattering would lower the lattice's part, above all where the spins are disordered. In our test at 300 K, MnF₂, MnO and MnTe, and NiO and Fe₂O₃ with a U, came out at 0.7 to 1.4 times their measured conductivities, but Cr₂O₃ at 3.4 times.", "The conductivity would be 30% higher without four-phonon scattering, and 1% lower in the relaxation-time approximation.", "Our own correction for the longest sound waves, which phono3py's mesh samples poorly, gives 10% of the conductivity.", "The grains' walls are taken to scatter every phonon. The conductivity in grains includes 0.21 W/(m K) of tunnelling, which was calculated again with the walls' scattering added to the modes' widths. The values by axis within one grain include tunnelling.", "Tunnelling isn't calculated again for the mean values without four-phonon scattering and with one isotope of each element, but is held at 0.21 W/(m K).", "By the fitted force constants, the lowest optical mode at Γ is 73 cm⁻¹, with 100% of its kinetic energy on F (52% on F2 and 48% on F1); and the lowest mode of the waves that double the cell, at q = (1/2, 1/2, 1/2), is 29 cm⁻¹, with 68% of its kinetic energy on Au and 32% on F (19% on F2 and 13% on F1). Under 40 cm⁻¹ the fit can be off by tens of cm⁻¹, and can hide a weak instability. A mode can be low because its atoms are heavy, so these shares needn't show which atom is held most loosely.", "At 300 K its phonons are strongly damped. Heat then also shifts their frequencies, which is left out, and can change the value by a third or more.", "A separate calculation of its harmonic spectrum, by frozen waves, found no imaginary mode at its own wavevectors.", "The remaining notes are on the crystal's structure and ground state.", "In its magnetic order, a distortion strains the crystal by up to 0.2% and shifts atoms by up to 0.01 Å, which is averaged out in the structure that is given.", "Without a U, the gap in r²SCAN of a compound with moments on an open d shell can be several times too narrow."]}, "run_times": {"this_property": ["Drawing of randomly displaced supercells: 2 s on 4 vCPUs (AMD EPYC).", "r²SCAN single point, 74 runs (spin-polarised): from 15 s (60 atoms, 6 k-points) to 98 s (100 atoms, 12 k-points) on 16 vCPUs (AMD EPYC), summing to 47 min.", "PBEsol+U single point, 10 runs (20 atoms, spin-polarised): from 11 s (18 k-points, light settings) to 23 s (32 k-points) on 4 vCPUs (AMD EPYC), summing to 2.8 min.", "PBEsol+U single point (20 atoms, 144 k-points, spin-polarised): 36 s on 16 vCPUs (AMD EPYC).", "PBEsol+U search for the lowest filling of the orbitals, 2 runs (20 atoms, 12 k-points, spin-polarised, light settings): 7 to 11 s each on 4 vCPUs (AMD EPYC).", "PBEsol+U single point, 2 runs (20 atoms, spin-polarised): 12 s (18 k-points, light settings) and 40 s (32 k-points) on 4 vCPUs (AMD EPYC).", "PBEsol+U relaxation (20 atoms, 72 k-points, spin-polarised, 8 steps): 35 s on 16 vCPUs (AMD EPYC).", "PBEsol+U single point with band energies, 3 runs (20 atoms, 144 k-points, spin-polarised): from 37 s (bands at 66 k-points) to 80 s (bands at 265 k-points) on 16 vCPUs, summing to 2.6 min.", "PBEsol+U DFPT permittivity and Born charges with their ground state (20 atoms, 144 k-points, further k-points of its own for the field's response, spin-polarised): 2.5 min on 16 vCPUs (AMD EPYC).", "phono3py and FourPhonon, phonon Boltzmann transport with three-phonon scattering and randomly sampled four-phonon processes, after a fit of force constants to given forces (10 atoms, 900 three-phonon q-points): 4.0 min on 16 vCPUs (AMD EPYC).", "Together these used 15 vCPU-hours."]}}